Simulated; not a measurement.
{"material": "amorphous La₀.₉Ba₀.₁O₁.₄₅ on 4H-SiC", "family": "amorphous insulators on GaN and silicon carbide", "design": {"channel": "4H-SiC", "host": "La", "guest": "Ba", "share": 0.1, "nitrogen": 0}, "what": "one periodic stack of amorphous La₀.₉Ba₀.₁O₁.₄₅ and 4H-SiC(0001), with two interfaces", "formula": "Ba3La30C120H24O60Si120", "method": "Quenched from the melt with the learned potential PET-MAD, and partly relaxed in r²SCAN with the channel's inner planes held. The barriers use this stack's line-up, HSE06 edges for the channel, and dielectric-dependent PBE0 edges for the vibrating glass. The channel is two mirrored halves, whose backs are capped with hydrogen and face each other across a gap.", "check_against_measurements": {"summary": "Barriers for holes were compared with 18 photoemission values from three groups, mostly of simple oxides on GaN. A change of insulator within one group's values was 0.63 eV off, against 1.03 eV for predicting no change, but among the metal oxides alone it was hardly better than predicting no change. Barriers for electrons failed the same check (1.6 eV off, no better than no change), and oxynitrides, the interface's own dipole and the other properties are unchecked.", "properties": {"barrier for holes": {"bar": "missed, with an error in a change of 0.63 eV, where 0.5 was allowed and predicting no change gives 1.03", "least_change_taken_as_resolved": "0.65 eV"}}, "failed": {"barrier for electrons": "an error in a change of 1.63 eV, against a bar of 0.50 and 1.60 for predicting no change"}}, "known_limit": "Against 12 measured cases on GaN and SiC, ten of this method's conduction edges were within about 0.8 eV, as often high as low. MgO's was about 3 eV too low, and that of an oxide of Al and Ti 1.5 eV too high. So a change in the barrier for electrons between insulators was no better than predicting none.", "caveats": ["By our own rule, a cell is partly crystallised if its cations' strongest Bragg peak is over half a perfect crystal's. Glassy ones have 0.15 to 0.4 of it, and some lie between.", "The hybrid's gaps of these glasses can miss those of real films by about 2 eV either way. Silica's is 9.9 eV against a measured 8.9 (Afanas'ev and Stesmans, 2000), and MgO's barriers on GaN are 2.3 eV for holes and 0.1 for electrons, against a measured 1.2 and 2.8 (Supardan and colleagues, 2019)."], "caution": "Some of these results are doubtful; see the notes after them.", "quench_ps": 13.8, "partly_crystallised": false, "strongest_bragg_peak_of_the_cations": 0.438, "barriers_ev": {"electrons": 0.161, "holes": 1.637}, "r2scan_gap_at_one_k_point_ev": 0.984, "largest_force_left_ev_angstrom": 0.123, "structure_from_learned_potential": {"lattice_angstrom": [[9.228, 5.328, 0.0], [-9.228, 5.328, 0.0], [0.0, 0.0, 46.452]], "sites_fractional": [["Si", 0.0003, 0.5034, 0.5923], ["Si", 0.1632, 0.8389, 0.5904], ["Si", 0.0015, 0.0071, 0.5882], ["Si", 0.1734, 0.3361, 0.5905], ["Si", 0.335, 0.6671, 0.5912], ["Si", 0.3332, 0.1674, 0.5856], ["Si", 0.5031, 0.5022, 0.5905], ["Si", 0.6686, 0.8372, 0.5911], ["Si", 0.4944, 0.9965, 0.5898], ["Si", 0.6623, 0.3289, 0.591], ["Si", 0.8352, 0.6715, 0.5895], ["Si", 0.8351, 0.1686, 0.5911], ["C", 0.1668, 0.67, 0.5779], ["C", 0.3314, 0.9995, 0.5754], ["C", 0.1689, 0.171, 0.5747], ["C", 0.3366, 0.5025, 0.5766], ["C", 0.4998, 0.8332, 0.5766], ["C", 0.5019, 0.3356, 0.5759], ["C", 0.6675, 0.6694, 0.5766], ["C", 0.8325, 0.003, 0.5761], ["C", 0.6652, 0.165, 0.5772], ["C", 0.8316, 0.4991, 0.5777], ["C", 0.9996, 0.8372, 0.5755], ["C", 0.0033, 0.3368, 0.5778], ["Si", 0.1665, 0.667, 0.5366], ["Si", 0.3328, 0.9996, 0.5352], ["Si", 0.1672, 0.1676, 0.5348], ["Si", 0.3339, 0.5007, 0.5361], ["Si", 0.5, 0.833, 0.5361], ["Si", 0.5004, 0.3338, 0.5354], ["Si", 0.6666, 0.6673, 0.5361], ["Si", 0.8325, 0.0004, 0.5358], ["Si", 0.6666, 0.1663, 0.5362], ["Si", 0.833, 0.4994, 0.5365], ["Si", 0.9998, 0.8337, 0.5355], ["Si", 0.0006, 0.3342, 0.5366], ["C", 0.1667, 0.5, 0.5223], ["C", 0.3333, 0.8333, 0.5223], ["C", 0.1667, 1.0, 0.5223], ["C", 0.3333, 0.3333, 0.5223], ["C", 0.5, 0.6667, 0.5223], ["C", 0.5, 0.1667, 0.5223], ["C", 0.6667, 0.5, 0.5223], ["C", 0.8333, 0.8333, 0.5223], ["C", 0.6667, 1.0, 0.5223], ["C", 0.8333, 0.3333, 0.5223], ["C", 0.0, 0.6667, 0.5223], ["C", 0.0, 0.1667, 0.5223], ["Si", 0.1667, 0.5, 0.4815], ["Si", 0.3333, 0.8333, 0.4815], ["Si", 0.1667, 1.0, 0.4815], ["Si", 0.3333, 0.3333, 0.4815], ["Si", 0.5, 0.6667, 0.4815], ["Si", 0.5, 0.1667, 0.4815], ["Si", 0.6667, 0.5, 0.4815], ["Si", 0.8333, 0.8333, 0.4815], ["Si", 0.6667, 1.0, 0.4815], ["Si", 0.8333, 0.3333, 0.4815], ["Si", 0.0, 0.6667, 0.4815], ["Si", 0.0, 0.1667, 0.4815], ["C", 0.1667, 0.6667, 0.468], ["C", 0.3333, 0.0, 0.468], ["C", 0.1667, 0.1667, 0.468], ["C", 0.3333, 0.5, 0.468], ["C", 0.5, 0.8333, 0.468], ["C", 0.5, 0.3333, 0.468], ["C", 0.6667, 0.6667, 0.468], ["C", 0.8333, 0.0, 0.468], ["C", 0.6667, 0.1667, 0.468], ["C", 0.8333, 0.5, 0.468], ["C", 0.0, 0.8333, 0.468], ["C", 0.0, 0.3333, 0.468], ["Si", 0.1667, 0.6667, 0.4273], ["Si", 0.3333, 0.0, 0.4273], ["Si", 0.1667, 0.1667, 0.4273], ["Si", 0.3333, 0.5, 0.4273], ["Si", 0.5, 0.8333, 0.4273], ["Si", 0.5, 0.3333, 0.4273], ["Si", 0.6667, 0.6667, 0.4273], ["Si", 0.8333, 0.0, 0.4273], ["Si", 0.6667, 0.1667, 0.4273], ["Si", 0.8333, 0.5, 0.4273], ["Si", 0.0, 0.8333, 0.4273], ["Si", 0.0, 0.3333, 0.4273], ["C", 1.0, 0.5, 0.4139], ["C", 0.1667, 0.8333, 0.4139], ["C", 0.0, 0.0, 0.4139], ["C", 0.1667, 0.3333, 0.4139], ["C", 0.3333, 0.6667, 0.4139], ["C", 0.3333, 0.1667, 0.4139], ["C", 0.5, 0.5, 0.4139], ["C", 0.6667, 0.8333, 0.4139], ["C", 0.5, 1.0, 0.4139], ["C", 0.6667, 0.3333, 0.4139], ["C", 0.8333, 0.6667, 0.4139], ["C", 0.8333, 0.1667, 0.4139], ["Si", 1.0, 0.5, 0.3731], ["Si", 0.1667, 0.8333, 0.3731], ["Si", 0.0, 0.0, 0.3731], ["Si", 0.1667, 0.3333, 0.3731], ["Si", 0.3333, 0.6667, 0.3731], ["Si", 0.3333, 0.1667, 0.3731], ["Si", 0.5, 0.5, 0.3731], ["Si", 0.6667, 0.8333, 0.3731], ["Si", 0.5, 1.0, 0.3731], ["Si", 0.6667, 0.3333, 0.3731], ["Si", 0.8333, 0.6667, 0.3731], ["Si", 0.8333, 0.1667, 0.3731], ["C", 0.1667, 0.6667, 0.3596], ["C", 0.3333, 0.0, 0.3596], ["C", 0.1667, 0.1667, 0.3596], ["C", 0.3333, 0.5, 0.3596], ["C", 0.5, 0.8333, 0.3596], ["C", 0.5, 0.3333, 0.3596], ["C", 0.6667, 0.6667, 0.3596], ["C", 0.8333, 0.0, 0.3596], ["C", 0.6667, 0.1667, 0.3596], ["C", 0.8333, 0.5, 0.3596], ["C", 0.0, 0.8333, 0.3596], ["C", 0.0, 0.3333, 0.3596], ["H", 0.1667, 0.6667, 0.3365], ["H", 0.3333, 0.0, 0.3365], ["H", 0.1667, 0.1667, 0.3365], ["H", 0.3333, 0.5, 0.3365], ["H", 0.5, 0.8333, 0.3365], ["H", 0.5, 0.3333, 0.3365], ["H", 0.6667, 0.6667, 0.3365], ["H", 0.8333, 0.0, 0.3365], ["H", 0.6667, 0.1667, 0.3365], ["H", 0.8333, 0.5, 0.3365], ["H", 0.0, 0.8333, 0.3365], ["H", 0.0, 0.3333, 0.3365], ["Si", 0.0021, 0.5029, 0.9979], ["Si", 0.1642, 0.8352, 0.9995], ["Si", 0.9959, 0.0067, 0.0007], ["Si", 0.1733, 0.3359, 0.9993], ["Si", 0.3368, 0.6665, 0.9999], ["Si", 0.3283, 0.1615, 0.9978], ["Si", 0.5032, 0.5072, 0.9988], ["Si", 0.6659, 0.8358, 0.0054], ["Si", 0.4951, 0.9966, 1.0], ["Si", 0.663, 0.3348, 0.9969], ["Si", 0.8344, 0.6783, 0.9982], ["Si", 0.8234, 0.1645, 0.9987], ["C", 0.1678, 0.6681, 0.0126], ["C", 0.331, 0.9994, 0.0135], ["C", 0.1671, 0.1679, 0.0135], ["C", 0.3358, 0.5021, 0.0138], ["C", 0.4978, 0.8337, 0.0148], ["C", 0.4969, 0.3342, 0.0113], ["C", 0.6677, 0.6687, 0.0145], ["C", 0.8304, 0.0044, 0.0148], ["C", 0.6614, 0.1682, 0.0129], ["C", 0.8329, 0.5043, 0.0108], ["C", 0.9998, 0.839, 0.0134], ["C", 0.9987, 0.3326, 0.0114], ["Si", 0.1667, 0.6666, 0.0536], ["Si", 0.3329, 0.0002, 0.0539], ["Si", 0.1673, 0.167, 0.0539], ["Si", 0.3337, 0.5, 0.0541], ["Si", 0.4995, 0.8333, 0.055], ["Si", 0.4993, 0.3332, 0.053], ["Si", 0.6669, 0.6665, 0.0547], ["Si", 0.833, 0.0011, 0.055], ["Si", 0.6658, 0.1676, 0.0536], ["Si", 0.8332, 0.5007, 0.0528], ["Si", 0.0001, 0.8342, 0.0539], ["Si", 0.9996, 0.3332, 0.0531], ["C", 0.1667, 0.5, 0.0676], ["C", 0.3333, 0.8333, 0.0676], ["C", 0.1667, 1.0, 0.0676], ["C", 0.3333, 0.3333, 0.0676], ["C", 0.5, 0.6667, 0.0676], ["C", 0.5, 0.1667, 0.0676], ["C", 0.6667, 0.5, 0.0676], ["C", 0.8333, 0.8333, 0.0676], ["C", 0.6667, 1.0, 0.0676], ["C", 0.8333, 0.3333, 0.0676], ["C", 0.0, 0.6667, 0.0676], ["C", 0.0, 0.1667, 0.0676], ["Si", 0.1667, 0.5, 0.1084], ["Si", 0.3333, 0.8333, 0.1084], ["Si", 0.1667, 1.0, 0.1084], ["Si", 0.3333, 0.3333, 0.1084], ["Si", 0.5, 0.6667, 0.1084], ["Si", 0.5, 0.1667, 0.1084], ["Si", 0.6667, 0.5, 0.1084], ["Si", 0.8333, 0.8333, 0.1084], ["Si", 0.6667, 1.0, 0.1084], ["Si", 0.8333, 0.3333, 0.1084], ["Si", 0.0, 0.6667, 0.1084], ["Si", 0.0, 0.1667, 0.1084], ["C", 0.1667, 0.6667, 0.122], ["C", 0.3333, 0.0, 0.122], ["C", 0.1667, 0.1667, 0.122], ["C", 0.3333, 0.5, 0.122], ["C", 0.5, 0.8333, 0.122], ["C", 0.5, 0.3333, 0.122], ["C", 0.6667, 0.6667, 0.122], ["C", 0.8333, 0.0, 0.122], ["C", 0.6667, 0.1667, 0.122], ["C", 0.8333, 0.5, 0.122], ["C", 0.0, 0.8333, 0.122], ["C", 0.0, 0.3333, 0.122], ["Si", 0.1667, 0.6667, 0.1626], ["Si", 0.3333, 0.0, 0.1626], ["Si", 0.1667, 0.1667, 0.1626], ["Si", 0.3333, 0.5, 0.1626], ["Si", 0.5, 0.8333, 0.1626], ["Si", 0.5, 0.3333, 0.1626], ["Si", 0.6667, 0.6667, 0.1626], ["Si", 0.8333, 0.0, 0.1626], ["Si", 0.6667, 0.1667, 0.1626], ["Si", 0.8333, 0.5, 0.1626], ["Si", 0.0, 0.8333, 0.1626], ["Si", 0.0, 0.3333, 0.1626], ["C", 1.0, 0.5, 0.176], ["C", 0.1667, 0.8333, 0.176], ["C", 0.0, 0.0, 0.176], ["C", 0.1667, 0.3333, 0.176], ["C", 0.3333, 0.6667, 0.176], ["C", 0.3333, 0.1667, 0.176], ["C", 0.5, 0.5, 0.176], ["C", 0.6667, 0.8333, 0.176], ["C", 0.5, 1.0, 0.176], ["C", 0.6667, 0.3333, 0.176], ["C", 0.8333, 0.6667, 0.176], ["C", 0.8333, 0.1667, 0.176], ["Si", 1.0, 0.5, 0.2168], ["Si", 0.1667, 0.8333, 0.2168], ["Si", 0.0, 0.0, 0.2168], ["Si", 0.1667, 0.3333, 0.2168], ["Si", 0.3333, 0.6667, 0.2168], ["Si", 0.3333, 0.1667, 0.2168], ["Si", 0.5, 0.5, 0.2168], ["Si", 0.6667, 0.8333, 0.2168], ["Si", 0.5, 1.0, 0.2168], ["Si", 0.6667, 0.3333, 0.2168], ["Si", 0.8333, 0.6667, 0.2168], ["Si", 0.8333, 0.1667, 0.2168], ["C", 0.1667, 0.6667, 0.2304], ["C", 0.3333, 0.0, 0.2304], ["C", 0.1667, 0.1667, 0.2304], ["C", 0.3333, 0.5, 0.2304], ["C", 0.5, 0.8333, 0.2304], ["C", 0.5, 0.3333, 0.2304], ["C", 0.6667, 0.6667, 0.2304], ["C", 0.8333, 0.0, 0.2304], ["C", 0.6667, 0.1667, 0.2304], ["C", 0.8333, 0.5, 0.2304], ["C", 0.0, 0.8333, 0.2304], ["C", 0.0, 0.3333, 0.2304], ["H", 0.1667, 0.6667, 0.2534], ["H", 0.3333, 0.0, 0.2534], ["H", 0.1667, 0.1667, 0.2534], ["H", 0.3333, 0.5, 0.2534], ["H", 0.5, 0.8333, 0.2534], ["H", 0.5, 0.3333, 0.2534], ["H", 0.6667, 0.6667, 0.2534], ["H", 0.8333, 0.0, 0.2534], ["H", 0.6667, 0.1667, 0.2534], ["H", 0.8333, 0.5, 0.2534], ["H", 0.0, 0.8333, 0.2534], ["H", 0.0, 0.3333, 0.2534], ["La", 0.7689, 0.5062, 0.6584], ["O", 0.0157, 0.0338, 0.622], ["O", 0.2767, 0.8431, 0.743], ["O", 0.4699, 0.9848, 0.6244], ["O", 0.3548, 0.4295, 0.8284], ["O", 0.6563, 0.3299, 0.9615], ["La", 0.4407, 0.2321, 0.8477], ["La", 0.9084, 0.0736, 0.8708], ["O", 0.2655, 0.5242, 0.7658], ["O", 0.107, 0.1864, 0.9029], ["O", 0.0424, 0.7646, 0.7989], ["O", 0.6427, 0.3137, 0.6263], ["O", 0.0916, 0.7896, 0.6886], ["O", 0.9985, 0.5065, 0.6279], ["O", 0.1579, 0.1287, 0.6819], ["La", 0.0958, 0.8053, 0.8555], ["O", 0.1903, 0.334, 0.6253], ["O", 0.3591, 0.6718, 0.9651], ["La", 0.5816, 0.1255, 0.9286], ["La", 0.8213, 0.536, 0.7971], ["La", 0.6384, 0.0999, 0.659], ["O", 0.2708, 0.7015, 0.8413], ["O", 0.6221, 0.3987, 0.8817], ["La", 0.1055, 0.3503, 0.8005], ["O", 0.8367, 0.1751, 0.6262], ["La", 0.0036, 0.298, 0.9355], ["O", 0.8324, 0.7063, 0.9638], ["O", 0.5232, 0.8728, 0.7841], ["O", 0.5991, 0.7643, 0.841], ["La", 0.4988, 0.6467, 0.7989], ["La", 0.2783, 0.8168, 0.7944], ["O", 0.7289, 0.6977, 0.7839], ["O", 0.0815, 0.7912, 0.9038], ["O", 0.2068, 0.5158, 0.6909], ["La", 0.6777, 0.6479, 0.8706], ["La", 0.6034, 0.7669, 0.9387], ["O", 0.1591, 0.8562, 0.6252], ["O", 0.4461, 0.1202, 0.6835], ["La", 0.5026, 0.881, 0.7322], ["O", 0.5234, 0.5366, 0.9642], ["La", 0.0368, 0.3506, 0.6578], ["La", 0.82, 0.3549, 0.8626], ["O", 0.0966, 0.5114, 0.9026], ["O", 0.4846, 0.8654, 0.9102], ["La", 0.2694, 0.786, 0.6592], ["La", 0.7073, 0.1397, 0.7937], ["La", 0.2537, 0.5047, 0.8692], ["La", 0.3397, 0.4462, 0.724], ["O", 0.8741, 0.603, 0.8486], ["La", 0.3598, 0.2478, 0.653], ["O", 0.7857, 0.5158, 0.7404], ["O", 0.5092, 0.4941, 0.6254], ["O", 0.7999, 0.2105, 0.9017], ["O", 0.0293, 0.3291, 0.8482], ["La", 0.5932, 0.2934, 0.7217], ["O", 0.5135, 0.4329, 0.6847], ["La", 0.0884, 0.9746, 0.9325], ["O", 0.1938, 0.3411, 0.9646], ["O", 0.9318, 0.4048, 0.7852], ["O", 0.7949, 0.8476, 0.9014], ["O", 0.504, 0.864, 0.6807], ["O", 0.8132, 0.336, 0.6817], ["O", 0.1552, 0.8334, 0.9644], ["Ba", 0.8443, 0.5476, 0.929], ["O", 0.6314, 0.1246, 0.7438], ["O", 0.9173, 0.1227, 0.7906], ["O", 0.339, 0.6632, 0.6262], ["O", 0.314, 0.1395, 0.9628], ["O", 0.9781, 0.0221, 0.9664], ["O", 0.6711, 0.8405, 0.626], ["O", 0.8008, 0.1511, 0.9638], ["O", 0.4751, 0.5877, 0.8998], ["O", 0.3693, 0.2532, 0.739], ["La", 0.9415, 0.9222, 0.7943], ["La", 0.2385, 0.7258, 0.9317], ["O", 0.0144, 0.5081, 0.9625], ["O", 0.9876, 0.9211, 0.7442], ["La", 0.98, 0.8924, 0.6586], ["Ba", 0.0566, 0.57, 0.7318], ["Ba", 0.3955, 0.3472, 0.928], ["O", 0.6521, 0.3139, 0.8198], ["O", 0.4326, 0.0854, 0.8843], ["O", 0.3663, 0.0055, 0.8251], ["O", 0.7636, 0.7201, 0.6802], ["La", 0.5373, 0.672, 0.661], ["O", 0.0123, 0.9651, 0.8434], ["O", 0.8456, 0.6824, 0.6243], ["O", 0.5354, 0.6745, 0.7283], ["La", 0.4965, 0.9167, 0.8609], ["La", 0.7714, 0.7169, 0.7304], ["La", 0.2074, 0.0123, 0.7214], ["O", 0.4842, 0.9716, 0.9654], ["O", 0.7181, 0.1026, 0.8441]]}, "structure_after_r2scan": {"lattice_angstrom": [[9.228, 5.328, 0.0], [-9.228, 5.328, 0.0], [0.0, 0.0, 46.452]], "sites_fractional": [["Si", 0.0002, 0.5012, 0.5925], ["Si", 0.1624, 0.8363, 0.5906], ["Si", 0.9997, 0.0028, 0.5887], ["Si", 0.1744, 0.3351, 0.5903], ["Si", 0.3346, 0.6655, 0.5915], ["Si", 0.332, 0.1651, 0.5799], ["Si", 0.5013, 0.5004, 0.5904], ["Si", 0.6683, 0.8359, 0.5915], ["Si", 0.4966, 0.9961, 0.5897], ["Si", 0.6633, 0.3262, 0.5913], ["Si", 0.8341, 0.6685, 0.5899], ["Si", 0.837, 0.1671, 0.5908], ["C", 0.1667, 0.6686, 0.5783], ["C", 0.3317, 0.9979, 0.5755], ["C", 0.1672, 0.1679, 0.5747], ["C", 0.3362, 0.5015, 0.5765], ["C", 0.4995, 0.832, 0.5769], ["C", 0.5009, 0.3328, 0.5762], ["C", 0.6668, 0.6675, 0.577], ["C", 0.8328, 0.0008, 0.5762], ["C", 0.6664, 0.1638, 0.5772], ["C", 0.831, 0.4969, 0.5779], ["C", 0.999, 0.8346, 0.5758], ["C", 0.0043, 0.3357, 0.5778], ["Si", 0.1661, 0.6664, 0.5368], ["Si", 0.3327, 0.9984, 0.5345], ["Si", 0.1659, 0.167, 0.5342], ["Si", 0.3339, 0.5012, 0.5361], ["Si", 0.5004, 0.8328, 0.5363], ["Si", 0.501, 0.3342, 0.5348], ["Si", 0.6664, 0.6675, 0.5363], ["Si", 0.8323, 0.9994, 0.536], ["Si", 0.6674, 0.166, 0.5363], ["Si", 0.8332, 0.4989, 0.5367], ["Si", 0.9991, 0.8327, 0.5357], ["Si", 0.001, 0.3345, 0.5366], ["C", 0.1667, 0.5, 0.5223], ["C", 0.3333, 0.8333, 0.5223], ["C", 0.1667, 1.0, 0.5223], ["C", 0.3333, 0.3333, 0.5223], ["C", 0.5, 0.6667, 0.5223], ["C", 0.5, 0.1667, 0.5223], ["C", 0.6667, 0.5, 0.5223], ["C", 0.8333, 0.8333, 0.5223], ["C", 0.6667, 1.0, 0.5223], ["C", 0.8333, 0.3333, 0.5223], ["C", 0.0, 0.6667, 0.5223], ["C", 0.0, 0.1667, 0.5223], ["Si", 0.1667, 0.5, 0.4815], ["Si", 0.3333, 0.8333, 0.4815], ["Si", 0.1667, 1.0, 0.4815], ["Si", 0.3333, 0.3333, 0.4815], ["Si", 0.5, 0.6667, 0.4815], ["Si", 0.5, 0.1667, 0.4815], ["Si", 0.6667, 0.5, 0.4815], ["Si", 0.8333, 0.8333, 0.4815], ["Si", 0.6667, 1.0, 0.4815], ["Si", 0.8333, 0.3333, 0.4815], ["Si", 0.0, 0.6667, 0.4815], ["Si", 0.0, 0.1667, 0.4815], ["C", 0.1667, 0.6667, 0.468], ["C", 0.3333, 0.0, 0.468], ["C", 0.1667, 0.1667, 0.468], ["C", 0.3333, 0.5, 0.468], ["C", 0.5, 0.8333, 0.468], ["C", 0.5, 0.3333, 0.468], ["C", 0.6667, 0.6667, 0.468], ["C", 0.8333, 0.0, 0.468], ["C", 0.6667, 0.1667, 0.468], ["C", 0.8333, 0.5, 0.468], ["C", 0.0, 0.8333, 0.468], ["C", 0.0, 0.3333, 0.468], ["Si", 0.1667, 0.6667, 0.4273], ["Si", 0.3333, 0.0, 0.4273], ["Si", 0.1667, 0.1667, 0.4273], ["Si", 0.3333, 0.5, 0.4273], ["Si", 0.5, 0.8333, 0.4273], ["Si", 0.5, 0.3333, 0.4273], ["Si", 0.6667, 0.6667, 0.4273], ["Si", 0.8333, 0.0, 0.4273], ["Si", 0.6667, 0.1667, 0.4273], ["Si", 0.8333, 0.5, 0.4273], ["Si", 0.0, 0.8333, 0.4273], ["Si", 0.0, 0.3333, 0.4273], ["C", 1.0, 0.5, 0.4139], ["C", 0.1667, 0.8333, 0.4139], ["C", 0.0, 0.0, 0.4139], ["C", 0.1667, 0.3333, 0.4139], ["C", 0.3333, 0.6667, 0.4139], ["C", 0.3333, 0.1667, 0.4139], ["C", 0.5, 0.5, 0.4139], ["C", 0.6667, 0.8333, 0.4139], ["C", 0.5, 1.0, 0.4139], ["C", 0.6667, 0.3333, 0.4139], ["C", 0.8333, 0.6667, 0.4139], ["C", 0.8333, 0.1667, 0.4139], ["Si", 1.0, 0.5, 0.3731], ["Si", 0.1667, 0.8333, 0.3731], ["Si", 0.0, 0.0, 0.3731], ["Si", 0.1667, 0.3333, 0.3731], ["Si", 0.3333, 0.6667, 0.3731], ["Si", 0.3333, 0.1667, 0.3731], ["Si", 0.5, 0.5, 0.3731], ["Si", 0.6667, 0.8333, 0.3731], ["Si", 0.5, 1.0, 0.3731], ["Si", 0.6667, 0.3333, 0.3731], ["Si", 0.8333, 0.6667, 0.3731], ["Si", 0.8333, 0.1667, 0.3731], ["C", 0.1667, 0.6667, 0.3596], ["C", 0.3333, 0.0, 0.3596], ["C", 0.1667, 0.1667, 0.3596], ["C", 0.3333, 0.5, 0.3596], ["C", 0.5, 0.8333, 0.3596], ["C", 0.5, 0.3333, 0.3596], ["C", 0.6667, 0.6667, 0.3596], ["C", 0.8333, 0.0, 0.3596], ["C", 0.6667, 0.1667, 0.3596], ["C", 0.8333, 0.5, 0.3596], ["C", 0.0, 0.8333, 0.3596], ["C", 0.0, 0.3333, 0.3596], ["H", 0.1667, 0.6667, 0.3365], ["H", 0.3333, 0.0, 0.3365], ["H", 0.1667, 0.1667, 0.3365], ["H", 0.3333, 0.5, 0.3365], ["H", 0.5, 0.8333, 0.3365], ["H", 0.5, 0.3333, 0.3365], ["H", 0.6667, 0.6667, 0.3365], ["H", 0.8333, 0.0, 0.3365], ["H", 0.6667, 0.1667, 0.3365], ["H", 0.8333, 0.5, 0.3365], ["H", 0.0, 0.8333, 0.3365], ["H", 0.0, 0.3333, 0.3365], ["Si", 0.0031, 0.4989, 0.9977], ["Si", 0.1644, 0.832, 0.9996], ["Si", 0.9984, 0.0062, 0.0008], ["Si", 0.1746, 0.3336, 0.0001], ["Si", 0.3383, 0.6629, 0.0006], ["Si", 0.3257, 0.1569, 0.9984], ["Si", 0.4998, 0.4992, 0.9992], ["Si", 0.6662, 0.8341, 0.0099], ["Si", 0.4947, 0.9951, 0.0003], ["Si", 0.6605, 0.3294, 0.9971], ["Si", 0.8354, 0.6763, 0.9981], ["Si", 0.8254, 0.1649, 0.9989], ["C", 0.1684, 0.6652, 0.0125], ["C", 0.3306, 0.996, 0.0138], ["C", 0.1668, 0.1658, 0.0143], ["C", 0.3363, 0.4994, 0.0146], ["C", 0.4989, 0.8324, 0.0152], ["C", 0.4962, 0.3299, 0.0118], ["C", 0.6668, 0.6664, 0.0139], ["C", 0.831, 0.0026, 0.0147], ["C", 0.662, 0.1658, 0.013], ["C", 0.8326, 0.5017, 0.0102], ["C", 0.9999, 0.837, 0.0133], ["C", 0.9996, 0.3305, 0.0119], ["Si", 0.1666, 0.6658, 0.0535], ["Si", 0.3327, 0.9999, 0.0539], ["Si", 0.1674, 0.1664, 0.0541], ["Si", 0.3334, 0.4991, 0.0544], ["Si", 0.499, 0.8333, 0.0556], ["Si", 0.4985, 0.3318, 0.053], ["Si", 0.6666, 0.6655, 0.0551], ["Si", 0.8337, 0.0015, 0.0554], ["Si", 0.6656, 0.1674, 0.0536], ["Si", 0.8334, 0.5003, 0.0525], ["Si", 0.0006, 0.834, 0.0538], ["Si", 0.9998, 0.333, 0.0532], ["C", 0.1667, 0.5, 0.0676], ["C", 0.3333, 0.8333, 0.0676], ["C", 0.1667, 1.0, 0.0676], ["C", 0.3333, 0.3333, 0.0676], ["C", 0.5, 0.6667, 0.0676], ["C", 0.5, 0.1667, 0.0676], ["C", 0.6667, 0.5, 0.0676], ["C", 0.8333, 0.8333, 0.0676], ["C", 0.6667, 1.0, 0.0676], ["C", 0.8333, 0.3333, 0.0676], ["C", 0.0, 0.6667, 0.0676], ["C", 0.0, 0.1667, 0.0676], ["Si", 0.1667, 0.5, 0.1084], ["Si", 0.3333, 0.8333, 0.1084], ["Si", 0.1667, 1.0, 0.1084], ["Si", 0.3333, 0.3333, 0.1084], ["Si", 0.5, 0.6667, 0.1084], ["Si", 0.5, 0.1667, 0.1084], ["Si", 0.6667, 0.5, 0.1084], ["Si", 0.8333, 0.8333, 0.1084], ["Si", 0.6667, 1.0, 0.1084], ["Si", 0.8333, 0.3333, 0.1084], ["Si", 0.0, 0.6667, 0.1084], ["Si", 0.0, 0.1667, 0.1084], ["C", 0.1667, 0.6667, 0.122], ["C", 0.3333, 0.0, 0.122], ["C", 0.1667, 0.1667, 0.122], ["C", 0.3333, 0.5, 0.122], ["C", 0.5, 0.8333, 0.122], ["C", 0.5, 0.3333, 0.122], ["C", 0.6667, 0.6667, 0.122], ["C", 0.8333, 0.0, 0.122], ["C", 0.6667, 0.1667, 0.122], ["C", 0.8333, 0.5, 0.122], ["C", 0.0, 0.8333, 0.122], ["C", 0.0, 0.3333, 0.122], ["Si", 0.1667, 0.6667, 0.1626], ["Si", 0.3333, 0.0, 0.1626], ["Si", 0.1667, 0.1667, 0.1626], ["Si", 0.3333, 0.5, 0.1626], ["Si", 0.5, 0.8333, 0.1626], ["Si", 0.5, 0.3333, 0.1626], ["Si", 0.6667, 0.6667, 0.1626], ["Si", 0.8333, 0.0, 0.1626], ["Si", 0.6667, 0.1667, 0.1626], ["Si", 0.8333, 0.5, 0.1626], ["Si", 0.0, 0.8333, 0.1626], ["Si", 0.0, 0.3333, 0.1626], ["C", 1.0, 0.5, 0.176], ["C", 0.1667, 0.8333, 0.176], ["C", 0.0, 0.0, 0.176], ["C", 0.1667, 0.3333, 0.176], ["C", 0.3333, 0.6667, 0.176], ["C", 0.3333, 0.1667, 0.176], ["C", 0.5, 0.5, 0.176], ["C", 0.6667, 0.8333, 0.176], ["C", 0.5, 1.0, 0.176], ["C", 0.6667, 0.3333, 0.176], ["C", 0.8333, 0.6667, 0.176], ["C", 0.8333, 0.1667, 0.176], ["Si", 1.0, 0.5, 0.2168], ["Si", 0.1667, 0.8333, 0.2168], ["Si", 0.0, 0.0, 0.2168], ["Si", 0.1667, 0.3333, 0.2168], ["Si", 0.3333, 0.6667, 0.2168], ["Si", 0.3333, 0.1667, 0.2168], ["Si", 0.5, 0.5, 0.2168], ["Si", 0.6667, 0.8333, 0.2168], ["Si", 0.5, 1.0, 0.2168], ["Si", 0.6667, 0.3333, 0.2168], ["Si", 0.8333, 0.6667, 0.2168], ["Si", 0.8333, 0.1667, 0.2168], ["C", 0.1667, 0.6667, 0.2304], ["C", 0.3333, 0.0, 0.2304], ["C", 0.1667, 0.1667, 0.2304], ["C", 0.3333, 0.5, 0.2304], ["C", 0.5, 0.8333, 0.2304], ["C", 0.5, 0.3333, 0.2304], ["C", 0.6667, 0.6667, 0.2304], ["C", 0.8333, 0.0, 0.2304], ["C", 0.6667, 0.1667, 0.2304], ["C", 0.8333, 0.5, 0.2304], ["C", 0.0, 0.8333, 0.2304], ["C", 0.0, 0.3333, 0.2304], ["H", 0.1667, 0.6667, 0.2534], ["H", 0.3333, 0.0, 0.2534], ["H", 0.1667, 0.1667, 0.2534], ["H", 0.3333, 0.5, 0.2534], ["H", 0.5, 0.8333, 0.2534], ["H", 0.5, 0.3333, 0.2534], ["H", 0.6667, 0.6667, 0.2534], ["H", 0.8333, 0.0, 0.2534], ["H", 0.6667, 0.1667, 0.2534], ["H", 0.8333, 0.5, 0.2534], ["H", 0.0, 0.8333, 0.2534], ["H", 0.0, 0.3333, 0.2534], ["La", 0.7824, 0.4967, 0.6585], ["O", 0.0171, 0.0297, 0.6225], ["O", 0.2836, 0.8255, 0.7419], ["O", 0.4705, 0.9881, 0.6244], ["O", 0.3565, 0.3929, 0.8274], ["O", 0.6505, 0.3171, 0.9616], ["La", 0.4491, 0.2217, 0.8459], ["La", 0.9282, 0.0641, 0.8689], ["O", 0.2727, 0.5014, 0.7656], ["O", 0.1125, 0.1549, 0.9037], ["O", 0.0455, 0.7264, 0.7953], ["O", 0.6408, 0.3082, 0.6265], ["O", 0.086, 0.7671, 0.6874], ["O", 0.9974, 0.5012, 0.6281], ["O", 0.171, 0.12, 0.682], ["La", 0.0959, 0.7635, 0.8546], ["O", 0.1945, 0.3276, 0.6249], ["O", 0.3709, 0.6692, 0.9664], ["La", 0.6044, 0.1099, 0.9294], ["La", 0.8234, 0.5022, 0.7954], ["La", 0.6481, 0.0811, 0.658], ["O", 0.2732, 0.676, 0.8378], ["O", 0.6388, 0.4001, 0.8808], ["La", 0.1168, 0.3365, 0.8023], ["O", 0.842, 0.1732, 0.6259], ["La", 0.0207, 0.2853, 0.9351], ["O", 0.8315, 0.705, 0.9635], ["O", 0.5301, 0.8524, 0.7851], ["O", 0.5652, 0.7102, 0.8434], ["La", 0.5014, 0.6222, 0.7979], ["La", 0.2889, 0.8099, 0.7942], ["O", 0.7354, 0.6724, 0.7853], ["O", 0.0838, 0.7659, 0.903], ["O", 0.2135, 0.4913, 0.6923], ["La", 0.7088, 0.647, 0.8691], ["La", 0.6023, 0.7368, 0.937], ["O", 0.1645, 0.8593, 0.6254], ["O", 0.4389, 0.0851, 0.6827], ["La", 0.5056, 0.8518, 0.7321], ["O", 0.5236, 0.5199, 0.9646], ["La", 0.0466, 0.3466, 0.6571], ["La", 0.8039, 0.316, 0.862], ["O", 0.1493, 0.5041, 0.9052], ["O", 0.4865, 0.8478, 0.9091], ["La", 0.2808, 0.7929, 0.6594], ["La", 0.7292, 0.1145, 0.792], ["La", 0.288, 0.5027, 0.8684], ["La", 0.3433, 0.4171, 0.7241], ["O", 0.882, 0.56, 0.8458], ["La", 0.3721, 0.2308, 0.6529], ["O", 0.7883, 0.4876, 0.7396], ["O", 0.505, 0.4844, 0.6252], ["O", 0.8199, 0.1922, 0.9018], ["O", 0.0436, 0.3152, 0.8499], ["La", 0.6023, 0.264, 0.7211], ["O", 0.5218, 0.4054, 0.6844], ["La", 0.0541, 0.9354, 0.9325], ["O", 0.2029, 0.3414, 0.9658], ["O", 0.9287, 0.3652, 0.7838], ["O", 0.8099, 0.8325, 0.904], ["O", 0.5124, 0.8471, 0.6808], ["O", 0.8119, 0.3142, 0.6814], ["O", 0.1497, 0.8223, 0.9646], ["Ba", 0.8376, 0.5284, 0.9307], ["O", 0.6436, 0.0946, 0.7426], ["O", 0.9422, 0.1003, 0.7954], ["O", 0.337, 0.6591, 0.6267], ["O", 0.3057, 0.1298, 0.9639], ["O", 0.9801, 0.0257, 0.9668], ["O", 0.6696, 0.8414, 0.6265], ["O", 0.8073, 0.1539, 0.964], ["O", 0.5031, 0.574, 0.9011], ["O", 0.3796, 0.2268, 0.7394], ["La", 0.9516, 0.8912, 0.7945], ["La", 0.2446, 0.7169, 0.9332], ["O", 0.0155, 0.498, 0.9624], ["O", 0.9898, 0.9, 0.7435], ["La", 0.9836, 0.8836, 0.6582], ["Ba", 0.0656, 0.5504, 0.7324], ["Ba", 0.3997, 0.3232, 0.9284], ["O", 0.6496, 0.2752, 0.8176], ["O", 0.5025, 0.1014, 0.8813], ["O", 0.3281, 0.9765, 0.8291], ["O", 0.7658, 0.7088, 0.6802], ["La", 0.5412, 0.658, 0.6602], ["O", 0.9607, 0.8828, 0.8453], ["O", 0.8442, 0.6771, 0.6248], ["O", 0.5411, 0.6459, 0.7304], ["La", 0.5029, 0.9, 0.8601], ["La", 0.7785, 0.6919, 0.73], ["La", 0.212, 0.9929, 0.7208], ["O", 0.4825, 0.9653, 0.9661], ["O", 0.7282, 0.0683, 0.8431]]}, "definitions": "The barrier for holes is the channel's valence edge less the insulator's, and that for electrons is the insulator's conduction edge less the channel's. By our own rule, the glass's valence edge passes over one filled level for every 20 anions, which in oxides usually puts it 0.2 to 0.7 eV under the highest, and with nitrogen can put it further. Its conduction edge passes over up to as many empty levels that are spread over fewer than ten atoms.", "notes_on_the_results": {"caveats": ["Half or more of this design's stacks partly crystallised, so its mean barriers aren't those of a wholly amorphous insulator."]}, "run_times": ["r²SCAN and HSE06 on the channel's crystal (8 atoms): 8 s on 16 vCPUs (Intel Xeon).", "melt, quench and vibrations of the glass with PET-MAD, 6 runs (93 atoms): 1,016 to 1,353 s each on 4 vCPUs (AMD EPYC).", "r²SCAN relaxation of the glass in the DFT code, 6 runs (93 atoms): 208 to 926 s each on 16 vCPUs (Intel Xeon).", "levels of the glass in the DFT code, once with HSE06 and twice with dielectric-dependent PBE0, 6 runs (93 atoms): 450 to 1,566 s each on 16 vCPUs (Intel Xeon).", "melt and quench of the insulator on the channel with PET-MAD, 10 runs (261 atoms): 1,028 to 2,006 s each on 16 vCPUs (AMD EPYC).", "r²SCAN relaxation of the stack in the DFT code, 10 runs (357 atoms): 230 to 649 s each on 16 vCPUs (Intel Xeon)."]}